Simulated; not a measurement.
{"formula": "BiGa2OF7", "space_group": "Imm2", "property": "electronic permittivity and Born charges", "method": {"name": "HSE06 perturbation theory, with the ions held, on the structure from r²SCAN", "program": "dft", "known_error": "In our tests of HSE06 on 19 crystals without moments, the electronic permittivity was typically 2% from the measured one, and at worst 35% too low."}, "notes": ["The indices and the reflectance, at normal incidence, hold well below the gap and above the vibrations, and the polarisability is by Clausius and Mossotti's relation. A single permittivity is a mean over directions, and the single index and the reflectance follow from the mean electronic permittivity. The principal indices are listed lowest first, and the birefringence is their spread.", "Tensors have x along a and y in the plane of a and b, and a Born tensor is that of the atom at its site's listed position, with a row for each direction of the field. An element's sites are numbered in the structure's order.", "The structure's stability wasn't tested in HSE06.", "The values leave out spin–orbit coupling.", "The remaining notes are on the crystal's structure and ground state.", "With spin–orbit coupling a gap in r²SCAN is usually too narrow, so it needn't be nearer the real one than the gap without."], "values": {"electronic_permittivity": 2.5, "refractive_index": 1.58, "principal_refractive_indices": [1.558, 1.592, 1.597], "birefringence": 0.039, "reflectance_below_the_gap": 0.051, "electronic_polarisability_Å3_per_formula_unit": 12.4, "electronic_permittivity_tensor": [[2.43, 0, 0], [0, 2.55, 0], [0, 0, 2.54]], "born_charges_e": [{"site": "Bi", "mean": 4.05, "tensor": [[3.22, 0, 0], [0, 4.79, 0], [0, 0, 4.14]]}, {"site": "Ga", "mean": 3.23, "tensor": [[3.42, 0, 0.15], [0, 3.46, 0], [0.32, 0, 2.81]]}, {"site": "O", "mean": -1.99, "tensor": [[-1.71, 0, 0], [0, -0.98, 0], [0, 0, -3.27]]}, {"site": "F1", "mean": -1.42, "tensor": [[-1.35, 0, 0], [0, -0.71, 0], [0, 0, -2.21]]}, {"site": "F2", "mean": -0.98, "tensor": [[-1.23, 0, 0], [0, -0.82, 0], [0, 0, -0.9]]}, {"site": "F3", "mean": -1.05, "tensor": [[-1.5, 0, 0], [0, -0.73, 0], [0, 0, -0.93]]}, {"site": "F4", "mean": -1.27, "tensor": [[-1.07, -0.83, 0.09], [-0.63, -2.12, 0.15], [0.13, 0.32, -0.61]]}]}, "structure": {"cell": {"a": 5.9, "b": 7.218, "c": 7.317}, "sites": [["Bi", "2a", 0, 0, 0], ["Ga", "4c", 0.2466, 0, 0.4572], ["O", "2a", 0, 0, 0.2912], ["F", "2a", 0, 0, 0.6398], ["F", "2b", 0, 0.5, 0.1263], ["F", "2b", 0, 0.5, 0.7893], ["F", "8e", 0.2498, 0.2396, 0.9799]], "relaxed_in": "r²SCAN", "starting_structure": "a calculated one, made by putting other elements into a structure from the Materials Project or the Crystallography Open Database and relaxing it with the learned potential PET-OMat"}, "ground_state": {"method": "r²SCAN", "program": "dft", "energy_above_hull_meV_per_atom": 66, "magnetic_order": "none"}, "notes_on_the_results": {"notes": ["The remaining notes are on the crystal's structure and ground state.", "Without spin–orbit coupling, a wide gap in r²SCAN of an oxide of Bi is typically within about 10% of the measured edge of absorption."]}, "run_times": {"this_property": ["HSE06 single point (11 atoms, 3×3×3 k-mesh): 22 s on 16 vCPUs (Intel Xeon).", "HSE06 DFPT permittivity and Born charges with their ground state (11 atoms, 3×3×3 k-mesh, further k-points of its own for the field's response): 71 s on 16 vCPUs (Intel Xeon).", "Together these used 25 vCPU-minutes."]}}